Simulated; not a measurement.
{"formula": "Cs2CeV3F12", "space_group": "R-3m", "property": "Bader charges", "method": {"name": "r²SCAN+U (U = 1 eV on Ce and 1 eV on V), with Bader's analysis of the density", "program": "our DFT code", "known_error": "In our tests on over 100 crystals, our DFT code's and VASP's mean charges of an element differed by 0.01 e in the median, and by about 0.3 e at most, in perchlorates, where our DFT code's match a calculation with all the electrons."}, "notes": ["A Bader charge is not an oxidation state: in a salt it's usually smaller, and in an alloy it also counts how the atoms share the space.", "Our own script averages the atoms' charges, and gives any maximum of the density on a bond between two like atoms of a non-metal or metalloid to those atoms.", "The remaining notes are on the crystal's structure and ground state.", "r²SCAN+U can choose the wrong magnetic order, or give one to a crystal that really has none."], "caution": "Some of these results are doubtful; see the notes after them.", "structure": {"cell": {"a": 7.667, "c": 18.068}, "sites": [["Cs", "6c", 0, 0, 0.3886], ["Ce", "3a", 0, 0, 0], ["V", "9d", 0.5, 0, 0.5], ["F", "18h", 0.1243, 0.8757, 0.1574], ["F", "18h", 0.1616, 0.8384, 0.9465]], "relaxed_in": "r²SCAN+U (U = 1 eV on Ce and 1 eV on V)", "starting_structure": "a calculated one from the Alexandria database"}, "values": {"mean_charges_e": null}, "ground_state": {"method": "r²SCAN+U", "program": "our DFT code", "energy_above_hull_meV_per_atom": 40, "magnetic_order": "antiferromagnetic"}, "notes_on_the_results": {"notes": ["A run for this analysis departs from the ground state's: a moment differs by 1.90 μB. So one of the two isn't converged, or they are in different states. For that reason its figures, which follow, don't count as the crystal's values.", "Bader charges, in e, as each element's mean: Cs +0.94, Ce +2.35, V +1.81 and F −0.81.", "The atoms' regions have mean volumes, in Å³, of: Cs 37.6, Ce 18.1, V 9.3 and F 15.4.", "The remaining notes are on the crystal's structure and ground state.", "The ground state's Fermi level lies about 0.3 eV below a gap of about 0.9 eV, with 2 holes between them for every 36 atoms.", "The crystal comes out as a metal with its U, which suits insulators: a U favours moments, and an order of charges or orbitals that would open a gap can be missed."]}, "run_times": {"this_property": ["Our DFT code, r²SCAN+U single point with Bader charges (36 atoms, 196 k-points, spin-polarised): 4.8 min on 16 vCPUs (Intel Xeon)."]}}